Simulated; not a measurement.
{"formula": "HfTiO4", "space_group": "P2_12_12", "property": "relaxed structure and formation energy", "method": {"name": "r²SCAN", "program": "dft", "known_error": "On oxides and halides in our tests, it missed measured formation enthalpies by 0.07 eV per atom and volumes by 1% on average. Its competing phases and elements may have used any of our builds. Put on one zero, their energies agreed within 0.13 meV per atom in nine of ten, but about one magnetic run in fifty ended in another state."}, "notes": ["A learned potential took the relaxation's first steps, and DFT finished it. No distortion of lower symmetry was looked for, except any that an order of spins or orbitals brings, so the crystal may be unstable against one.", "The values with spin–orbit coupling rest on a further run, with no atom moved. All the others leave it out.", "The hull is built from a list of measured and predicted phases of these elements, in the same method. Most of those were relaxed by a learned potential and then loosely by DFT, which in a few left the potential's cell as it was.", "In our tests the cohesive energies of 22 transition metals missed by 0.4 eV per atom on average, and a compound carries its elements' errors in proportion.", "A label such as O1 counts that element's sites, in the structure's order.", "The formation energy is relative to hcp Hf, ω-Ti (lower in r²SCAN than its usual form) and O₂ molecules.", "The relaxed crystal is itself among the listed phases, one from the Materials Project.", "In a wide-gap oxide of Ti, V, Nb, Ta, Mo or W, the gap in r²SCAN is typically 0 to 15% below the measured edge of absorption, by our tests."], "values": {"formation_energy_eV_per_atom": -3.52, "energy_above_hull_meV_per_atom": 44, "cohesive_energy_eV_per_atom": 7.25, "band_gap_eV": 3.1, "gap_is_direct": true, "least_direct_gap_eV": 3.1, "density_g_per_cm3": 7.15, "volume_Å3_per_atom": 11.23, "magnetic_order": "none", "formation_energy_with_spin_orbit_eV_per_atom": -3.518, "band_gap_with_spin_orbit_eV": 3.1, "least_direct_gap_with_spin_orbit_eV": 3.1, "dimensions_of_bonding": 3, "is_polar": false, "nearest_neighbours_Å": {"Ti–O": 1.89, "Hf–O": 2.01}, "neighbours": {"Hf": "6 O (2 at 2.01, 2 at 2.04 and 2 at 2.19 Å) [HfO₆ octahedron, angles 77 to 101°]", "Ti": "6 O (2 at 1.89, 2 at 2.01 and 2 at 2.06 Å) [TiO₆ octahedron, angles 80 to 108°]", "O1": "2 Hf at 2.01 and 2.04 Å and 1 Ti at 2.06 Å", "O2": "2 Ti at 1.89 and 2.01 Å and 1 Hf at 2.19 Å"}, "shortest_distances_of_other_pairs_Å": {"Hf–Ti": 3.21, "Ti–Ti": 3.56, "Hf–Hf": 3.58}, "lowest_mixture_of_other_formulas": [{"formula": "HfO2", "space_group": "P2_1/c", "share_of_atoms": 0.5, "formation_energy_eV_per_atom": -3.802, "structure_is_from": "the Materials Project"}, {"formula": "TiO2", "space_group": "I4_1/amd", "share_of_atoms": 0.5, "formation_energy_eV_per_atom": -3.326, "structure_is_from": "the Materials Project"}], "energy_above_that_mixture_meV_per_atom": 44}, "measured": ["Measured on HfTiO4 (Pbcn): density 7.21 g/cm³.", "Measured on HfTiO4 (orthorhombic alpha-PbO2 type, disordered, Pbcn): formation enthalpy -2034 kJ/mol (powder, 298 K, oxide-melt solution calorimetry with tabulated oxide enthalpies).", "Measured on HfTiO4 (orthorhombic, Pbcn): optical gap 3.42 eV (film, annealed, indirect allowed transition, XPS Hf:Ti 0.38:0.62, optical absorption)."], "structure": {"cell": {"a": 4.707, "b": 5.083, "c": 5.635}, "sites": [["Hf", "2a", 0, 0, 0.0805], ["Ti", "2b", 0, 0.5, 0.4276], ["O", "4c", 0.2192, 0.3393, 0.147], ["O", "4c", 0.2358, 0.8246, 0.3748]], "relaxed_in": "r²SCAN", "before_relaxation": {"source": "a calculated one from the Materials Project", "space_group": "P2_12_12", "cell": {"a": 4.753, "b": 5.103, "c": 5.663}, "sites": [["Hf", "2a", 0, 0, 0.0777], ["Ti", "2b", 0, 0.5, 0.4303], ["O", "4c", 0.2197, 0.3374, 0.147], ["O", "4c", 0.2346, 0.8251, 0.3732]]}}, "notes_on_the_results": {"notes": ["Through its 6 O, Hf shares edges with 2 Ti, and corners with 4 Hf (Hf–O–Hf 124°) and 4 Ti. Through its 6 O, Ti shares edges with 2 Hf, and corners with 4 Hf and 4 Ti (Ti–O–Ti 131°).", "Another structure of this formula, one from the Materials Project in space group P1, lies 15 meV per atom below the crystal. That structure has a formation energy of −3.535 eV per atom and 11.2 Å³ per atom, and is listed with 24 atoms in its primitive cell. On its own mesh of k-points, that structure's gap is 3.4 eV in r²SCAN.", "The TiO₂ in the mixture lies 14 meV per atom below its usual form, which is in space group P4_2/mnm (COD 9001681).", "No moments survive from a start with parallel spins.", "The band gap is direct, at Γ."]}, "run_times": {"relaxation_and_ground_state": ["The learned potential PET-MAD, first guess at the structure, which DFT may not use (12 atoms): 11 s on 4 vCPUs (Intel Xeon).", "r²SCAN single point, 3 runs (12 atoms): from 5 s (48 k-points) to 23 s (300 k-points) on 4 vCPUs, summing to 37 s.", "r²SCAN relaxation (12 atoms, 72 k-points, 5 steps): 10 s on 4 vCPUs (AMD EPYC 9R45).", "r²SCAN single point with band energies, 2 runs (12 atoms, 72 k-points): 9 s (bands at 4 k-points) and 19 s (bands at 114 k-points) on 4 vCPUs.", "r²SCAN+SOC single point with band energies (12 atoms, 48 k-points, bands at 11 k-points): 17 s on 4 vCPUs (AMD EPYC).", "Together these used 6.9 vCPU-minutes."]}}